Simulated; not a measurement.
{"formula": "MgNi6Sn6", "space_group": "P6/mmm", "property": "optical response and colour of a metal", "method": {"name": "r²SCAN", "program": "dft", "known_error": "In our tests on 21 metals, its reflectance near 633 nm missed the measured one by 4 percentage points in the median, but by 19 to 28 in copper, TiN and AuAl₂, and in an earlier test by 38 in VN."}, "notes": ["The spectrum is that of independent particles, without local fields or spin–orbit coupling. The free electrons' damping isn't calculated, but taken as 0.1 eV. The transitions between bands are smeared by 0.1 eV, and their lifetimes, which would smooth peaks and dips, are left out.", "A reflectance is a flat surface's at normal incidence, and the colour is that of its mirror reflection in daylight. They and ε are means over polarisations. The film is free-standing and has that mean ε, and the sunlight is AM1.5G. The sphere is far smaller than the wavelength, and a value for a range is a mean over photon energy. The dip is the lowest clear local minimum from 390 to 750 nm, and its place is only rough.", "The lowest plasmon is taken as the first energy at which ε₁ rises through zero with an ε₂ under 2, or under 5 if that zero is sharp. The strongest peak of energy loss can lie far higher. Over 8 eV ε₁ often grazes zero, so the plasmon can be many eV wide, and another zero could have counted. Its energy hasn't been tested against measurement."], "structure": {"cell": {"a": 5.343, "c": 8.522}, "sites": [["Mg", "1a", 0, 0, 0], ["Ni", "6i", 0.5, 0, 0.2491], ["Sn", "2c", "1/3", "2/3", 0], ["Sn", "2d", "1/3", "2/3", 0.5], ["Sn", "2e", 0, 0, 0.3297]], "relaxed_in": "r²SCAN", "starting_structure": "a guess, made by putting other elements into a known structure and scaling its cell"}, "values": {"unscreened_plasma_energy_of_free_electrons_eV": 3.74, "least_unscreened_plasma_energy_over_polarisations_eV": 3.11, "polarisation_of_plasmon_and_onset": "along c", "lowest_plasmon_eV": 15.44, "interband_onset_eV": null, "reflectance_percent": {"450 nm": 48, "550 nm": 50, "633 nm": 53, "650 nm": 53}, "permittivity_at_633_nm": {"ε1": 0.38, "ε2": 19}, "dip_in_reflectance": {"wavelength_nm": 400, "reflectance_percent": 46}, "interband_ε2": {"0.5 eV": 86, "0.75 eV": 44, "1 eV": 31, "1.25 eV": 33, "1.5 eV": 24, "2 eV": 19, "3 eV": 15, "5 eV": 11}, "colour_CIELAB": {"L*": 76, "a*": 3, "b*": 2, "C*": 4}, "sunlight_absorbed_by_an_opaque_piece_percent": 43, "daylight_through_a_10_nm_film_percent": 26, "width_of_hyperbolic_range_eV": 0.0, "absorption_of_a_small_sphere_in_water_um2_per_um3": {"400 to 700 nm": 13, "700 to 1350 nm": 5.2}, "mean_interband_ε2_from_800_to_2500_nm": 40}, "ground_state": {"method": "r²SCAN", "program": "dft", "energy_above_hull_meV_per_atom": 91, "magnetic_order": "none"}, "notes_on_the_results": {"notes": ["The free electrons' plasma energy is 3.74 eV (3.1 across c and 4.8 along c). The plasmon is given for light polarised along c, where the crystal conducts best. That polarisation's ε₁ first rises through zero at 1.51 eV, but with an ε₂ of 25 that is too damped to count as a plasmon. The lowest zero that is sharp, or has little loss, is the plasmon at 15.44 eV.", "For light polarised along c, the ε₂ of the transitions between bands is already over 1 at 0.3 eV, the lowest energy that is looked at, so no onset is given. A clear window, in which it stays under 1 just above the plasmon, is looked for only where the plasmon lies under 5 eV.", "At 633 nm, by axis, ε is 3.4 + 18i across c and −5.6 + 22i along c. Depending on the polarisation, it reflects 49% across c and 60% along c, a contrast of 11 points.", "The absorption of a small sphere of it in water has no strong, clear peak between 0.5 and 5 eV, but rises to 45 μm² per μm³ by 5 eV. The sphere's plasmon needs ε₁ near −3.5 and a small ε₂.", "From 3.05 eV to 3.99 eV, ε₁ is negative for one polarisation and positive for another, and that is the widest of several such stretches. But to count as hyperbolic it has to be larger in size than ε₂ in both, and no such range is 0.05 eV wide. Within that stretch it comes nearest at 3.28 eV, where ε is 7.5 + 18i across c and −2.2 + 16i along c."]}, "run_times": {"this_property": ["r²SCAN single point with independent-particle optics (13 atoms, 320 k-points, 197 bands, k·p interpolation between the k-points): 3.1 min on 4 vCPUs (Intel Xeon)."]}}